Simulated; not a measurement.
{"formula": "Ca6VN5", "space_group": "P6_3/mcm", "property": "lattice thermal conductivity", "of": {"temperature_K": 600}, "method": {"name": "the phonons' Boltzmann equation with three-phonon, four-phonon and isotope scattering, and wave-like tunnelling between branches, on forces from r²SCAN", "program": "The DFT code, phono3py 4.13 and FourPhonon 1.3, with our own scripts for the force constants", "known_error": "In our tests near 300 K, some in PBEsol, crystals that were too anharmonic for this method or had imaginary modes came out at 0.3 to 4 times the measured value."}, "notes": ["The crystal is taken as perfectly ordered, and any mixing of its elements on one kind of site, as in a solid solution, would usually lower the conductivity, and greatly if their masses differ widely.", "An element's sites are numbered in the order in which the structure lists them.", "Wavevectors q are in the reciprocal axes of the conventional cell.", "The remaining notes are on the crystal's structure and ground state.", "The gap in r²SCAN is typically 20 to 30% too narrow, by our tests."], "caution": "Some of these results are doubtful; see the notes after them.", "values": {"conductivity_W_per_m_K": null}, "structure": {"cell": {"a": 6.258, "c": 12.256}, "sites": [["Ca", "12k", 0.4017, 0, 0.1184], ["V", "2a", 0, 0, 0.25], ["N", "4d", "1/3", "2/3", 0], ["N", "6g", 0.713, 0, 0.25]], "relaxed_in": "r²SCAN", "starting_structure": "a guess, made by putting other elements into another crystal's structure, and relaxing or resizing it with learned potentials"}, "ground_state": {"method": "r²SCAN", "program": "dft", "energy_above_hull_meV_per_atom": 39, "magnetic_order": "none"}, "notes_on_the_results": {"notes": ["The conductivity isn't settled, since at 600 K the calculated widths of its phonons are on average 8.1% of their frequencies, and we trust this perturbation theory only up to 8%. Without four-phonon scattering, whose calculated rates are unsure once they are so high, the mean width would be 5.0%. The fitted force constants give no imaginary phonon.", "The solution itself came to 1.76 W/(m K), as a mean over directions. That and the figures below may be far off, and count as no values. In our tests, crystals that were too anharmonic mostly came out at 0.4 to 0.9 times their measured conductivities, but CuI at 4 times. The force constants were fitted to the forces in 46 randomly displaced supercells, with Born charges found by perturbation theory with r²SCAN.", "By direction, the solution came to 1.63 W/(m K) in the plane of a and b, and 2.02 along c.", "The heat capacity is 2.27 MJ/(m³ K). In displacements as large as classical thermal motion's, the cubic forces are 23% of the harmonic ones. The strongest bonds set that figure, which says little of a loosely held atom. Over all the modes, most of which carry little heat, the phonons' widths are on average 8.1% of their frequencies, and would be 5.0% without four-phonon scattering. Four-phonon collisions make 31% of the scattering of those that carry the heat.", "Half of the heat is carried by phonons below 69 cm⁻¹, and nine tenths below 236, in a spectrum that reaches 813 and whose widest gap runs from 543 to 755. Half is carried by free paths of over 3.3 nm, in modes that hold 1.4% of the heat capacity. Half is carried by phonons that are faster than 3.6 km/s, and half by those that live longer than 0.97 ps. These medians follow whichever modes still carry the heat, so more scattering can raise them.", "By frequency, in steps of 50 cm⁻¹ from zero, the shares of the heat are 30, 32, 17, 7, 4, 2, 2 and 1%, with 5% above 400. By branch, counted from the lowest at each wavevector, the first 6 carry 14, 23, 13, 11, 3 and 5%, and the other 66 together 31%.", "These are the 8 modes with the largest shares of the heat on this mesh of 245 wavevectors, each with its number of equivalent wavevectors, its frequency, speed and lifetime, and their joint share: branch 2 at q = (1/7, 0, 1/5), ×12, 41 cm⁻¹, 5.4 km/s, 3.8 ps, 7.8%; branch 4 at q = (1/7, 0, 0), ×6, 62 cm⁻¹, 6.9 km/s, 3.6 ps, 7.4%; branch 3 at q = (0, 0, 1/5), ×2, 40 cm⁻¹, 7.3 km/s, 14 ps, 6.1%; branch 2 at q = (1/7, 0, 0), ×6, 34 cm⁻¹, 3.8 km/s, 7.6 ps, 4.8%; branch 3 at q = (1/7, 0, 2/5), ×12, 59 cm⁻¹, 4.3 km/s, 2.8 ps, 2.7%; branch 1 at q = (1/7, 0, 1/5), ×12, 37 cm⁻¹, 3.6 km/s, 2.9 ps, 2.6%; branch 2 at q = (1/7, 1/7, 1/5), ×12, 60 cm⁻¹, 3.8 km/s, 2.1 ps, 1.6%; branch 2 at q = (0, 0, 1/5), ×2, 16 cm⁻¹, 3.0 km/s, 21 ps, 1.6%. The modes nearest Γ also stand for the longer waves that the mesh misses, so their shares, and those of the lowest frequencies, depend on the mesh. The four-phonon rates are sampled at random, so the lifetime and share of a mode that is scattered mostly that way can be far off.", "It would be 48% higher without four-phonon scattering, the same with one isotope of each element, and the same by relaxation times, which treat every collision as resisting the flow. Tunnelling between modes gives 34% of it, or 0.60 W/(m K), which is left out of the shares of the heat above. Our own correction for the longest sound waves, which phono3py's mesh samples poorly, gives 8% of the conductivity. In grains of 100 nm, whose walls scatter every phonon, it is 1.62 W/(m K), or 92% as much. That includes 0.60 W/(m K) of tunnelling, which was calculated again with the walls' scattering added to the modes' widths. Of the heat in those grains, tunnelling aside, half is carried below 83 cm⁻¹ and nine tenths below 259, and the lowest three branches carry 46%. With tunnelling, the conductivity within such a grain is 1.54 W/(m K) along a, 1.54 along b and 1.78 along c. Tunnelling isn't calculated again for the mean values without four-phonon scattering and with one isotope of each element, but is held at 0.60 W/(m K).", "By the fitted force constants, the lowest optical mode at Γ is 48 cm⁻¹, with 58% of its kinetic energy on Ca and 37% on V; and the lowest mode of the waves that double the cell, at M, is 20 cm⁻¹, with 83% of its kinetic energy on Ca and 17% on N (12% on N2). Under 40 cm⁻¹ the fit can be off by tens of cm⁻¹, and can hide a weak instability. A mode can be low because its atoms are heavy, so these shares needn't show which atom is held most loosely.", "At 600 K its phonons are strongly damped. Heat then also shifts their frequencies, which is left out, and can change the value by a third or more.", "A separate calculation of its harmonic spectrum, by frozen waves, found no imaginary mode at its own wavevectors."]}, "run_times": {"this_property": ["Drawing of randomly displaced supercells: 2 s on 4 vCPUs (AMD EPYC).", "r²SCAN single point, 50 runs: from 12 s (72 atoms, 6 k-points) to 1.8 min (72 atoms, 18 k-points) on 16 vCPUs, summing to 21 min.", "r²SCAN DFPT permittivity and Born charges with their ground state (24 atoms, 75 k-points, further k-points of its own for the field's response): 78 s on 16 vCPUs (AMD EPYC).", "phono3py and FourPhonon, phonon Boltzmann transport with three-phonon scattering and randomly sampled four-phonon processes, after a fit of force constants to given forces (24 atoms, 245 three-phonon q-points): 3.9 min on 16 vCPUs (AMD EPYC).", "Together these used 7.0 vCPU-hours."]}}